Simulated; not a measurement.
{"formula": "TmAl3C3", "space_group": "P6_3/mmc", "property": "lattice thermal conductivity", "of": {"temperature_K": 300}, "method": {"name": "harmonic phonons by finite displacements in r²SCAN", "program": "Our DFT code for the forces and phonopy 4.13 for the interpolation, with our own scripts for the force constants and sums", "known_error": "In our tests of r²SCAN, 11 of 136 crystals with a measured structure had an imaginary mode, and in 7 crystals whose lowest mode was at 20i to 73i cm⁻¹, VASP's lay within 9 cm⁻¹ of it."}, "notes": ["Our tests of these vibrations against measurement had no crystal with a partly filled 4f shell in the core.", "The remaining notes are on the crystal's structure and ground state.", "Tm is calculated as trivalent, with its 4f electrons held in the core, so their moment and levels are left out. Its PAW file is pslibrary's, regenerated with an added f projector that was set by agreement with VASP.", "Tm's empty 4f level may really lie below the conduction band, and narrow the gap."], "caution": "Some of these results are doubtful; see the notes after them.", "values": {"conductivity_W_per_m_K": null}, "structure": {"cell": {"a": 3.398, "c": 17.126}, "sites": [["Tm", "2a", 0, 0, 0], ["Al", "2c", "1/3", "2/3", 0.25], ["Al", "4f", "1/3", "2/3", 0.6329], ["C", "2d", "1/3", "2/3", 0.75], ["C", "4f", "1/3", "2/3", 0.0913]], "relaxed_in": "r²SCAN", "starting_structure": "a calculated one from the Materials Project"}, "ground_state": {"method": "r²SCAN", "program": "our DFT code", "energy_above_hull_meV_per_atom": 0, "magnetic_order_without_4f_moments": "none"}, "notes_on_the_results": {"notes": ["No conductivity was calculated, since the Boltzmann equation needs every phonon to be real.", "There are imaginary modes at 2 of the 4 wavevectors that were calculated. The lowest calculated mode is 91i cm⁻¹ at M. It has 82% of its kinetic energy on Al and 12% on C, and moves the atoms mostly along c. Al moves furthest. So the crystal would distort at 0 K, unless zero-point motion prevents it. Heat can make such a structure stable, which harmonic phonons can't show.", "The remaining notes are on the crystal's structure and ground state.", "In r²SCAN, a gap as narrow as this crystal's is often half the real one, or less."]}, "run_times": {"this_property": ["Our DFT code, r²SCAN single point (14 atoms, 576 k-points): 21 s on 4 vCPUs (AMD EPYC).", "Our DFT code, r²SCAN single point, 29 runs: from 21 s (14 atoms, 576 k-points) to 60 s (28 atoms, 288 k-points) on 16 vCPUs (AMD EPYC), summing to 18 min.", "Our DFT code, r²SCAN DFPT permittivity and Born charges with their ground state (14 atoms, 162 k-points, 1,024-point k-mesh for the field's response in a reduced basis, 1,296-point k-mesh for the sum of the electric susceptibility): 1.8 min on 16 vCPUs (AMD EPYC).", "phonopy, phonon spectrum and thermal properties from given force constants (14 atoms): 4 s on 4 vCPUs (AMD EPYC).", "phonopy, phonon density of states from given force constants (14 atoms): 3 s on 4 vCPUs (AMD EPYC).", "Together these used 5.4 vCPU-hours."]}}